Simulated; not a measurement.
{"formula": "ScZrAg", "space_group": "Cmcm", "property": "Bader charges", "method": {"name": "r²SCAN, with Bader's analysis of the density", "program": "our DFT code", "known_error": "In our tests on over 100 crystals, our DFT code's and VASP's mean charges of an element differed by 0.01 e in the median, and by about 0.3 e at most, in perchlorates, where our DFT code's match a calculation with all the electrons."}, "notes": ["A Bader charge is not an oxidation state: in a salt it's usually smaller, and in an alloy it also counts how the atoms share the space.", "Our own script averages the atoms' charges, and gives any maximum of the density on a bond between two like atoms of a non-metal or metalloid to those atoms.", "Electrons between the atoms, as in an electride, count as an atom's unless the density has a maximum there."], "structure": {"cell": {"a": 3.253, "b": 15.808, "c": 4.917}, "sites": [["Sc", "4c", 0, 0.0954, 0.25], ["Zr", "4c", 0, 0.776, 0.25], ["Ag", "4c", 0, 0.4393, 0.25]], "relaxed_in": "r²SCAN", "starting_structure": "a calculated one from the Alexandria database"}, "values": {"mean_charges_e": {"Sc": 1.4, "Zr": -0.08, "Ag": -1.32}, "mean_basin_volumes_Å3": {"Sc": 12.9, "Zr": 24.2, "Ag": 26.2}}, "ground_state": {"method": "r²SCAN", "program": "our DFT code", "energy_above_hull_meV_per_atom": 46, "magnetic_order": "none"}, "run_times": {"this_property": ["Our DFT code, r²SCAN single point with Bader charges (6 atoms, 750 k-points): 30 s on 4 vCPUs (AMD EPYC)."]}}